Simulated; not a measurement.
{"formula": "Rb2RhCl6", "space_group": "Fm-3m", "property": "plasma frequency and Fermi velocity", "method": {"name": "r²SCAN+rVV10", "program": "The DFT code and BoltzTraP2 26.3.1", "known_error": "In our tests on 28 metals, its plasma frequencies missed the measured ones by 13% in the median and were mostly too high, most of all in the magnets Fe and FeSn, at 1.7 and 2.6 times the measured."}, "notes": ["BoltzTraP2 interpolated the bands from 104 irreducible k-points. The sums over the Fermi surface are at 300 K, without spin–orbit coupling. The plasma frequency is Drude's, unscreened. All electrons are taken to have one mean free path λ, which isn't calculated. Correlations that make electrons heavier are left out.", "These are the figures of the magnetic order that is given, and can change much with that order.", "The remaining notes are on the crystal's structure and ground state.", "Without a U, r²SCAN+rVV10 can turn an insulating oxide or halide with moments into a metal.", "r²SCAN+rVV10 can give a metal moments that are too large, or that the real one lacks, and can choose the wrong order."], "caution": "The crystal's structure or ground state is in some doubt; see the notes after the results.", "values": {"plasma_frequency_eV": 1.24, "rms_fermi_velocity_1e5_m_per_s": 1.45, "resistivity_times_mean_free_path_1e-16_ohm_m2": 47.2, "spin_polarisation_of_current_percent": -100}, "structure": {"cell": {"a": 9.745}, "sites": [["Rb", "8c", 0.25, 0.25, 0.25], ["Rh", "4a", 0, 0, 0], ["Cl", "24e", 0.2385, 0, 0]], "relaxed_in": "r²SCAN+rVV10", "starting_structure": "a calculated one, made by putting other elements into a structure from the Materials Project or the Crystallography Open Database and relaxing it with the learned potential PET-OMat"}, "ground_state": {"method": "r²SCAN+rVV10", "program": "dft", "energy_above_hull_meV_per_atom": 0, "magnetic_order": "ferromagnetic"}, "notes_on_the_results": {"notes": ["The mean plasma frequency is 0.00 eV for the majority spin and 1.24 eV for the minority spin, which add in squares. In these sums the two spins have 0.00 and 0.73 states per eV and atom. With one relaxation time, the current's spin polarisation is 100%, in favour of the minority spin.", "The remaining notes are on the crystal's structure and ground state.", "The Rh ions lie on a symmetry axis and, by a rough count from the net moment, may have their d level partly filled. Uniform strains that split it led to no clearly lower state, but no run started from a Jahn–Teller distortion that alternates from ion to ion. So r²SCAN+rVV10 could have missed a gap that needs such a distortion, or an order of the orbitals or charges.", "The ground state leaves out spin–orbit coupling, which is strong on Rh, and can change or remove the moments, and with them the order and any gap."]}, "run_times": {"this_property": ["r²SCAN+rVV10 single point with band energies, 5 runs (9 atoms, 8×8×8 k-mesh, spin-polarised): from 6 s (bands at 45 k-points) to 32 s (bands at 320 k-points) on 16 vCPUs, summing to 64 s.", "BoltzTraP2, band interpolation and Boltzmann transport, 3 runs (9 atoms, 8 bands): from 3 s (104 irreducible k-points) to 5 s (20 irreducible k-points) on 4 vCPUs (AMD EPYC), summing to 12 s.", "Together these used 18 vCPU-minutes."]}}